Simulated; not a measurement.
{"property": "core-level binding energies and their shifts (XPS)", "surface": "Ru(0001), with a quarter layer of O in hcp hollows (2×2)", "species": "SiBr4 (silicon tetrabromide), after a reaction on the surface. It is split into Br2Si (bonded to the surface's O and Ru) and 2 × Br (bonded to the surface's Ru). Within the adsorbate 2 Br–Si bonds opened. Within the slab 2 Ru–O bonds opened.", "structure_from": "r²SCAN+rVV10 in our DFT code relaxed it, after a search with a learned potential. That search was for the whole adsorbate and met this product on the way, so other products may lie lower, and the barrier to it wasn't calculated. In that functional it lies at -4.04 eV from the clean slab and the free adsorbate.", "series": ["Core levels of the products of the adsorption of the compounds SiX4 on Ru(0001), with a quarter layer of O in hcp hollows (2×2), changing the ligands", "Core levels of the products of the adsorption of the compounds MBr4 on Ru(0001), with a quarter layer of O in hcp hollows (2×2), changing the central atom M", "Core levels of the products of the adsorption of SiBr4 on the metals, nitrides and oxides that meet in selective deposition, changing the surface", "Core levels of the products of the adsorption of SiBr4 on Ru(0001), changing how the surface is ended"], "slab": "The slab was cut from the bulk crystal, with 4 atomic layers. The lowest 2 are held at the bulk's places. Here its cell has 64 Ru, 4 O, Si and 4 Br in all, on 1.01 nm², which makes 0.99 of the added species per nm².", "definition": "A binding energy is the energy that takes one electron out of that atom's core shell, with the other electrons relaxed and the nuclei held, as in the main line of an X-ray photoelectron spectrum (XPS). It counts from the Fermi level. For a shift from a gas, the clean face's work function is added. A shift is this line less the other, so that a positive one is a higher binding energy. Its initial-state part is the change in the depth of the shell's Kohn–Sham level without a hole, and its final-state part is the rest, which is negative where the hole is better screened. Satellites, multiplets and vibrations are left out.", "method": "Plane-wave PAW DFT in VASP 6.6.1, in r²SCAN, RPBE and PBEsol, all on that one structure, with a cutoff of 450 eV, real-space projectors, Gaussian smearing of 0.15 eV, a shifted 3×3 mesh, and the Coulomb kernel cut off across the vacuum. The PAW files are Ru, O, Si_GW and Br_GW. Each energy is the difference of two self-consistent total energies, with and without the hole (ΔSCF). The hole is spherical and has no spin, and the rest of the core is frozen. The runs have no spin. The electron goes to the Fermi level. Our own classical correction, for a charge and its mirror image with the calculated dipole, takes out the repulsion of the hole's periodic images. Charges are Bader's, from critic2, and count the hole's own. They're only a rough guide to a shift, since a hole makes its atom's basin swell, and the border between two atoms of one element moves easily. So a species' gain of Bader electrons overstates what the hole draws from the slab, most of all where its atom is bonded to the surface. A bond here is a distance within about 0.4 Å of the sum of two covalent radii.", "scale": "The calculation gives only differences, so each functional is made to match one measured line of each element, which no shift depends on: Si 2p3/2 at 107.1 eV in SiH4 gas (our estimate from the 107.3 eV that Ozaki et al., 2016 give for Si 2p, which we take for the doublet's centre); Br 3d5/2 at 77.36 eV in HBr gas (as given by Beach, 1985); Ru 3d5/2 at 280 eV from the Fermi level in ruthenium (as given by the X-Ray Data Booklet); O 1s at 539.9 eV in H2O gas (as given by Ozaki et al., 2016).", "known_errors": "Our lab check was on faces of metals, clean and with atoms or small molecules. r²SCAN missed 19 measured shifts of the substrate's own top atoms by 0.07 eV on average, or 20% of their mean size (RPBE by 0.06 eV and PBEsol by 0.06 eV), and by 0.1 at most, and had the right sign in 15 of the 15 of 0.2 eV or more. It missed 34 binding energies by 0.20 eV on average, or 0.05% (RPBE by 0.26 eV and PBEsol by 0.27 eV), and by 0.7 at most. In a change of those from one species or surface to another it missed by 0.29 eV, or 23% of the changes' mean size. That met our own marks. It had no case like this one, with such a species on this sort of substrate, so these values' errors may be larger. On the molecules by which we chose the PAW files, r²SCAN's shifts differed on average from those of all-electron PySCF, whose whole core relaxes, by 0.18 eV for Si (7%; 6 molecules; 0.11 eV in the final-state part alone), 0.08 eV for Br (3%; 4 molecules; 0.01 eV in the final-state part alone), 0.34 eV for Ru (5%; 3 molecules; 0.07 eV in the final-state part alone) and 0.03 eV for O (2%; 8 molecules; 0.05 eV in the final-state part alone). In tests on Al, Cu or Ru, a line moved by 0.02 eV on average and 0.07 at most with the holes twice as far apart, at the same coverage (6 holes, in PBEsol); by 0.01 eV on average and 0.02 at most with a finer k-mesh (6 holes, in PBEsol); by 0.04 eV on average and 0.14 at most with a cutoff of 600 eV and exact projectors (6 holes, in r²SCAN). At the top of a tall species the holes' distance moved one by 0.11 eV. No thicker slab of a metal was tested. No shift of a surface species from a free molecule was checked against measurements, and such a one also has the error of the face's vacuum level. The lines are for this coverage, and include the field of the species in the other cells. In three PBEsol tests outside metals, a quarter of the coverage moved a line by 0.14 to 0.37 eV, or 14 to 27% of the species' change to the vacuum level. A line also depends on its structure: bonds 0.02 Å shorter moved one molecule's Hf 4f by 0.22 eV.", "substrate": {"about": "Its own lines are of a hole in a supercell of 96 atoms of the bulk crystal, at the slab's calculated lattice. The scales' crystals have lattices of their own, so even a pure metal's line can differ a little from the one that sets its scale.", "binding_energy_eV": {"Ru 3d5/2": {"r²SCAN": 279.99, "RPBE": 280.0, "PBEsol": 279.99}}, "clean_face's_work_function_eV": {"r²SCAN": 5.21, "RPBE": 5.02, "PBEsol": 5.3}, "work_function_with_the_species_in_r²SCAN_eV": 5.38}, "lines": [{"line": "Si 2p3/2", "atom": "Si1", "which_is": "Si in Br2Si, bonded to 2 Br, and to O and Ru of the surface", "atoms_like_it_with_itself": 1, "bond_lengths_ang": {"Br": [2.24, 2.39], "surface O": [1.62], "surface Ru": [2.38]}, "height_over_the_clean_face's_outermost_heavy_atom_ang": 0.9, "binding_energy_eV": {"r²SCAN": 100.43, "RPBE": 100.42, "PBEsol": 100.48}, "shifts": [{"from": "free SiBr4's Si bonded to 4 Br", "eV": {"r²SCAN": -4.02, "RPBE": -3.89, "PBEsol": -3.7}, "initial-state_part_in_r²SCAN_eV": -1.69, "final-state_part_in_r²SCAN_eV": -2.33}], "in_r²SCAN": {"bader_charge_without_and_with_the_hole_e": [2.06, 1.36], "species'_gain_of_bader_electrons_with_the_hole": 1.19, "correction_for_the_hole's_images_already_included_eV": -0.01}}, {"line": "Br 3d5/2", "atom": "Br2", "which_is": "Br, bonded to 3 Ru of the surface", "atoms_like_it_with_itself": 2, "bond_lengths_ang": {"surface Ru": [2.58, 2.61, 2.62]}, "height_over_the_clean_face's_outermost_heavy_atom_ang": 1.0, "binding_energy_eV": {"r²SCAN": 68.91, "RPBE": 69.04, "PBEsol": 69.07}, "shifts": [{"from": "free SiBr4's Br bonded to Si", "eV": {"r²SCAN": -2.43, "RPBE": -2.38, "PBEsol": -2.15}, "initial-state_part_in_r²SCAN_eV": 0.65, "final-state_part_in_r²SCAN_eV": -3.08}], "in_r²SCAN": {"bader_charge_without_and_with_the_hole_e": [-0.27, 0.09], "species'_gain_of_bader_electrons_with_the_hole": 0.71, "range_of_the_like_atoms'_initial-state_shifts_from_this_one_eV": [0.0, 0.14], "correction_for_the_hole's_images_already_included_eV": 0.0}}, {"line": "Br 3d5/2", "atom": "Br3", "which_is": "Br in Br2Si, bonded to Si, and to Ru of the surface", "atoms_like_it_with_itself": 1, "bond_lengths_ang": {"Si": [2.39], "surface Ru": [2.58]}, "height_over_the_clean_face's_outermost_heavy_atom_ang": 1.4, "binding_energy_eV": {"r²SCAN": 68.88, "RPBE": 68.98, "PBEsol": 68.98}, "shifts": [{"from": "free SiBr4's Br bonded to Si", "eV": {"r²SCAN": -2.45, "RPBE": -2.44, "PBEsol": -2.24}, "initial-state_part_in_r²SCAN_eV": 0.18, "final-state_part_in_r²SCAN_eV": -2.63}], "in_r²SCAN": {"bader_charge_without_and_with_the_hole_e": [-0.51, 0.01], "species'_gain_of_bader_electrons_with_the_hole": 0.69, "correction_for_the_hole's_images_already_included_eV": -0.02}}, {"line": "Br 3d5/2", "atom": "Br4", "which_is": "Br in Br2Si, bonded to Si", "atoms_like_it_with_itself": 1, "bond_lengths_ang": {"Si": [2.24]}, "height_over_the_clean_face's_outermost_heavy_atom_ang": 2.9, "binding_energy_eV": {"r²SCAN": 68.74, "RPBE": 68.84, "PBEsol": 68.83}, "shifts": [{"from": "free SiBr4's Br bonded to Si", "eV": {"r²SCAN": -2.6, "RPBE": -2.58, "PBEsol": -2.39}, "initial-state_part_in_r²SCAN_eV": -0.5, "final-state_part_in_r²SCAN_eV": -2.1}], "in_r²SCAN": {"bader_charge_without_and_with_the_hole_e": [-0.65, -0.01], "species'_gain_of_bader_electrons_with_the_hole": 0.79, "correction_for_the_hole's_images_already_included_eV": -0.09}}, {"line": "Ru 3d5/2", "atom": "Ru5", "which_is": "surface Ru bonded to 9 Ru, and to Si of the species", "atoms_like_it_with_itself": 1, "bond_lengths_ang": {"Ru": "2.57 to 2.75", "species Si": [2.38]}, "height_over_the_clean_face's_outermost_heavy_atom_ang": -1.2, "binding_energy_eV": {"r²SCAN": 279.7, "RPBE": 279.71, "PBEsol": 279.7}, "shifts": [{"from": "the substrate's own line", "eV": {"r²SCAN": -0.29, "RPBE": -0.28, "PBEsol": -0.29}, "initial-state_part_in_r²SCAN_eV": -0.34, "final-state_part_in_r²SCAN_eV": 0.05}], "in_r²SCAN": {"bader_charge_without_and_with_the_hole_e": [-0.23, -0.53], "correction_for_the_hole's_images_already_included_eV": 0.0}}, {"line": "O 1s", "atom": "O6", "which_is": "surface O bonded to Ru, and to Si of the species", "atoms_like_it_with_itself": 1, "bond_lengths_ang": {"Ru": [2.05], "species Si": [1.62]}, "height_over_the_clean_face's_outermost_heavy_atom_ang": 0.9, "binding_energy_eV": {"r²SCAN": 529.16, "RPBE": 529.24, "PBEsol": 529.41}, "in_r²SCAN": {"bader_charge_without_and_with_the_hole_e": [-1.32, -0.85], "correction_for_the_hole's_images_already_included_eV": -0.01}}, {"line": "Ru 3d5/2", "atom": "Ru7", "which_is": "surface Ru bonded to O and 9 Ru, and to Br of the species", "atoms_like_it_with_itself": 3, "bond_lengths_ang": {"O": [2.03], "Ru": "2.61 to 2.84", "species Br": [2.61]}, "height_over_the_clean_face's_outermost_heavy_atom_ang": -1.1, "binding_energy_eV": {"r²SCAN": 280.09, "RPBE": 280.08, "PBEsol": 280.09}, "shifts": [{"from": "the substrate's own line", "eV": {"r²SCAN": 0.1, "RPBE": 0.09, "PBEsol": 0.1}, "initial-state_part_in_r²SCAN_eV": 0.18, "final-state_part_in_r²SCAN_eV": -0.08}], "in_r²SCAN": {"bader_charge_without_and_with_the_hole_e": [0.29, -0.02], "correction_for_the_hole's_images_already_included_eV": 0.0}}, {"line": "Ru 3d5/2", "atom": "Ru8", "which_is": "surface Ru bonded to 9 Ru, and to Br of the species", "atoms_like_it_with_itself": 4, "bond_lengths_ang": {"Ru": "2.56 to 2.75", "species Br": [2.63]}, "height_over_the_clean_face's_outermost_heavy_atom_ang": -1.2, "binding_energy_eV": {"r²SCAN": 279.62, "RPBE": 279.64, "PBEsol": 279.66}, "shifts": [{"from": "the substrate's own line", "eV": {"r²SCAN": -0.38, "RPBE": -0.35, "PBEsol": -0.33}, "initial-state_part_in_r²SCAN_eV": -0.31, "final-state_part_in_r²SCAN_eV": -0.07}], "in_r²SCAN": {"bader_charge_without_and_with_the_hole_e": [0.08, -0.21], "range_of_the_like_atoms'_initial-state_shifts_from_this_one_eV": [-0.08, 0.14], "correction_for_the_hole's_images_already_included_eV": 0.0}}], "agreement_of_the_functionals": {"shifts_whose_sign_they_agree_on": 6, "shifts_whose_sign_they_disagree_on": 0, "other_shifts_within_0.1_eV_of_zero_in_one_or_more": 1, "their_mean_span": "0.15 eV, or 9% of the shifts' mean size"}, "clean_face's_top_atoms'_binding_energies_in_r²SCAN_eV": ["O bonded to 3 Ru, 0.0 Å deep: 530.12", "Ru bonded to O and 9 Ru, 1.1 Å deep: 280.10", "Ru bonded to 9 Ru, 1.2 Å deep: 279.49", "Ru bonded to 12 Ru, 3.2 Å deep: 280.20"], "structure": {"about": "In Å, with z along the outward normal. The atoms with lines are numbered, and the rest of the species and the slab's nearest atoms follow.", "cell_ang": [[10.788, 0.0, 0.0], [-5.394, 9.343, 0.0], [0.0, 0.0, 21.0]], "atoms": ["Si1 0.00 0.00 0.00", "Br2 3.10 -2.67 0.02", "Br3 1.86 1.43 0.44", "Br4 0.01 -1.10 1.95", "Ru5 0.32 -1.04 -2.12", "O6 -1.21 1.07 -0.07", "Ru7 1.62 -3.32 -2.03", "Ru8 -1.08 -3.33 -2.14", "Br -2.41 -2.52 -0.02", "O 1.59 -5.05 -0.97", "Ru -1.09 1.32 -2.11", "Ru -2.43 -2.60 -4.19", "Ru 1.65 -0.28 -4.18", "Ru -3.77 -3.31 -2.05", "Ru 0.30 -2.62 -4.20", "Ru 1.64 1.29 -2.13", "Ru 4.32 -3.38 -2.13", "Ru -2.43 -1.06 -2.15", "Ru -1.07 -4.95 -4.16", "Ru -1.05 -0.26 -4.18", "Ru 2.95 -2.59 -4.16", "Ru 2.94 -1.07 -2.04", "Ru 1.64 -4.93 -4.20", "Ru -2.34 -5.76 -2.10", "Ru 0.19 -5.77 -2.09", "Ru 3.05 -5.77 -2.10", "O -0.97 -9.51 -0.97", "O 6.99 -5.02 -0.98", "Ru -3.74 1.28 -2.18", "Ru 5.58 -5.76 -2.10", "Ru -1.05 -7.93 -2.10"]}, "run_times": ["the ground state of a slab in VASP, in PBEsol and then RPBE and then r²SCAN (73 atoms): 1,815 s on 16 vCPUs (AMD EPYC).", "a core hole of a slab in VASP, in PBEsol and then RPBE and then r²SCAN, 8 runs (73 atoms): 1,411 to 2,618 s each on 16 vCPUs (AMD EPYC, Intel Xeon)."]}